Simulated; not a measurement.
{"formula": "Li4Hg4In3", "space_group": "P2/m", "property": "optical response and colour of a metal", "method": {"name": "r²SCAN", "program": "dft", "known_error": "In our tests on 21 metals, its reflectance near 633 nm missed the measured one by 4 percentage points in the median, but by 19 to 28 in copper, TiN and AuAl₂, and in an earlier test by 38 in VN."}, "notes": ["The spectrum is that of independent particles, without local fields or spin–orbit coupling. The free electrons' damping isn't calculated, but taken as 0.1 eV. The transitions between bands are smeared by 0.1 eV, and their lifetimes, which would smooth peaks and dips, are left out.", "A reflectance is a flat surface's at normal incidence, and the colour is that of its mirror reflection in daylight. They and ε are means over polarisations. The film is free-standing and has that mean ε, and the sunlight is AM1.5G. The sphere is far smaller than the wavelength, and a value for a range is a mean over photon energy.", "The lowest plasmon is taken as the first energy at which ε₁ rises through zero with an ε₂ under 2, or under 5 if that zero is sharp. The strongest peak of energy loss can lie far higher. Over 8 eV ε₁ often grazes zero, so the plasmon can be many eV wide, and another zero could have counted. Its energy hasn't been tested against measurement."], "structure": {"cell": {"a": 7.784, "b": 3.222, "c": 9.599, "beta": 108.99}, "sites": [["Li", "2m", 0.2842, 0, 0.3], ["Li", "2m", 0.2752, 0, 0.8507], ["Hg", "2n", 0.0026, 0.5, 0.6663], ["Hg", "2n", 0.4042, 0.5, 0.109], ["In", "1b", 0, 0.5, 0], ["In", "2n", 0.3503, 0.5, 0.5833]], "relaxed_in": "r²SCAN", "starting_structure": "a calculated one from the Alexandria database"}, "values": {"unscreened_plasma_energy_of_free_electrons_eV": 5.99, "least_unscreened_plasma_energy_over_polarisations_eV": 5.44, "polarisation_of_plasmon_and_onset": "in the direction in which the crystal conducts best", "lowest_plasmon_eV": 10.15, "interband_onset_eV": null, "reflectance_percent": {"450 nm": 74, "550 nm": 74, "633 nm": 76, "650 nm": 77}, "permittivity_at_633_nm": {"ε1": -19, "ε2": 15}, "interband_ε2": {"0.5 eV": 144, "0.75 eV": 82, "1 eV": 49, "1.25 eV": 35, "1.5 eV": 23, "2 eV": 15, "3 eV": 7.4, "5 eV": 1.9}, "plasmonic_quality_−ε1/ε2_at_633_nm": 1.3, "colour_CIELAB": {"L*": 89, "a*": 0, "b*": 0, "C*": 0}, "sunlight_absorbed_by_an_opaque_piece_percent": 20, "daylight_through_a_10_nm_film_percent": 23, "width_of_hyperbolic_range_eV": 0.0, "absorption_of_a_small_sphere_in_water_um2_per_um3": {"400 to 700 nm": 12, "700 to 1350 nm": 2.1}, "mean_interband_ε2_from_800_to_2500_nm": 59}, "ground_state": {"method": "r²SCAN", "program": "dft", "energy_above_hull_meV_per_atom": 11, "magnetic_order": "none"}, "notes_on_the_results": {"notes": ["The free electrons' plasma energy is 5.99 eV (6.4 at 6° from a, 6.1 along b and 5.4 nearly perpendicular to the ab plane). The plasmon is given for light polarised in the direction in which the crystal conducts best. With the transitions between bands, the lowest plasmon lies at 10.15 eV, where that polarisation's ε₁ rises through zero and ε₂, with the free electrons' part, is 0.75.", "For light polarised in the direction in which the crystal conducts best, the ε₂ of the transitions between bands is already over 1 at 0.3 eV, the lowest energy that is looked at, so no onset is given. A clear window, in which it stays under 1 just above the plasmon, is looked for only where the plasmon lies under 5 eV.", "At 633 nm, by axis, ε is −29 + 16i at 34° from a, −20 + 19i at 15° from c and −10 + 11i along b. Depending on the polarisation, the reflectance runs from 67 to 84%, a contrast of 17 points.", "The absorption of a small sphere of it in water has no strong, clear peak between 0.5 and 5 eV, but rises to 256 μm² per μm³ by 5 eV. The sphere's plasmon needs ε₁ near −3.5 and a small ε₂."]}, "run_times": {"this_property": ["r²SCAN single point with independent-particle optics (11 atoms, 270 k-points, 135 bands, k·p interpolation between the k-points): 26 s on 16 vCPUs (AMD EPYC)."]}}